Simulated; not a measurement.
{"formula": "CsLa2CuSe4", "space_group": "Cmcm", "property": "surface energy and band edges", "of": {"face": "(1 3 0)", "termination": "half a plane of Cu, with Cs at 0.62 Å beneath it as cut"}, "method": {"name": "r²SCAN+rVV10 on a slab, with HSE06 for the band edges that are marked so", "program": "dft", "known_error": "In our tests on ten faces, ionisation energies were on average 0.4 eV off in HSE06 and 0.8 in r²SCAN, and up to 1.1 and 1.7 too low (MgO), and seven faces' affinities 0.3 and 0.4 eV off on average, and up to 0.9 and 1.2; the surface energy is untested."}, "notes": ["The cut leaves half of one plane on each side, and a face that ends in a whole plane can have very different values.", "The cut breaks 5.5 La–Se (2.97 to 3.09 Å), 4.1 Cs–Se (3.51 to 3.59 Å) and 1.4 Cu–Se (2.51 Å) bonds per nm², for the two new faces together.", "The slab is bare and stoichiometric. A learned potential (PET-OMat) chose its cut and starting positions, from which r²SCAN+rVV10 relaxed it, with its middle held. A reconstruction may have been missed.", "The remaining notes are on the crystal's structure and ground state.", "r²SCAN+rVV10 puts Cu's and Ag's filled d levels too high, so such a compound's gap is typically 0.6 to 1.1 eV too narrow, and can close."], "values": {"surface_energy_J_per_m2": 0.49, "ionisation_energy_eV": 4.19, "electron_affinity_eV": 3.01, "ionisation_energy_hse06_eV": 4.68, "electron_affinity_hse06_eV": 2.88, "gap_at_face_eV": 1.18, "tensile_surface_stress_averaged_over_directions_N_per_m": 0.6, "outer_atoms_move_out_from_slab_middle_A": {"Cu": -0.72}}, "structure": {"cell": {"a": 4.308, "b": 15.065, "c": 14.751}, "sites": [["Cs", "4c", 0, 0.104, 0.25], ["La", "8f", 0, 0.3652, 0.0601], ["Cu", "4c", 0, 0.834, 0.25], ["Se", "4a", 0, 0, 0], ["Se", "4c", 0, 0.4201, 0.25], ["Se", "8f", 0, 0.2599, 0.6133]], "relaxed_in": "r²SCAN+rVV10", "starting_structure": "a measured one from the Crystallography Open Database", "slab": {"atoms": 96, "thickness_A": 19.6, "surface_cell": {"a": 9.92, "b": 14.75, "gamma": 90.0}}}, "ground_state": {"method": "r²SCAN+rVV10", "program": "dft", "energy_above_hull_meV_per_atom": 0, "magnetic_order": "none"}, "run_times": {"this_property": ["The learned potential PET-OMat, first guess at the structure, which DFT may not use (16 atoms): 7 s on 4 vCPUs (Intel Xeon).", "The learned potential PET-OMat, screening and relaxations of candidate slabs, 3 runs (at most 128 atoms): from 38 s (1 face) to 7.2 min (14 faces) on 16 vCPUs (Intel Xeon), summing to 8.5 min.", "r²SCAN+rVV10 single point, 11 runs: from 14 s (16 atoms, 64 k-points) to 2.1 min (96 atoms, 6 k-points, cell with vacuum) on 16 vCPUs, summing to 9.7 min.", "r²SCAN+rVV10 single point (16 atoms, 16 k-points, cell with vacuum): 24 s on 4 vCPUs (Intel Xeon).", "r²SCAN+rVV10 single point, 5 runs: from 28 s (16 atoms, 15 k-points, cell with vacuum) to 6.7 min (32 atoms, 14 k-points, cell with vacuum) on 4 vCPUs, summing to 8.9 min.", "r²SCAN+rVV10 single point (64 atoms, 6 k-points, cell with vacuum): 4 s on one H100 GPU.", "r²SCAN+rVV10 relaxation in a fixed cell, 2 runs (cell with vacuum, 6 steps): 1.9 min (16 atoms, 16 k-points) and 2.4 min (32 atoms, 8 k-points) on 4 vCPUs (Intel Xeon).", "r²SCAN+rVV10 relaxation in a fixed cell (64 atoms, 4 k-points, cell with vacuum, 5 steps): 6 s on one H100 GPU.", "r²SCAN+rVV10 relaxation in a fixed cell, 5 runs (cell with vacuum): from 39 s (32 atoms, 16 k-points, 6 steps) to 7.0 min (64 atoms, 12 k-points, 5 steps) on 16 vCPUs, summing to 14 min.", "r²SCAN+rVV10 single point with band energies, 4 runs (cell with vacuum): from 2.8 min (32 atoms, 28 k-points, bands at 32 k-points) to 11 min (96 atoms, 6 k-points, bands at 12 k-points) on 16 vCPUs, summing to 25 min.", "r²SCAN+rVV10 single point with band energies, 2 runs (16 atoms, bands at 1 k-point): 13 s (20 k-points) and 17 s (40 k-points) on 4 vCPUs (AMD EPYC).", "HSE06 single point with band energies (16 atoms, 40 k-points, bands at 1 k-point): 33 s on 32 vCPUs (AMD EPYC).", "HSE06 single point, 4 runs (cell with vacuum): from 57 s (16 atoms, 16 k-points) to 9.7 min (80 atoms, 4 k-points) on 16 vCPUs, summing to 18 min.", "Together these used 21 vCPU-hours and 10 s of an H100.", "These runs were for 4 cuts of its faces together."]}}